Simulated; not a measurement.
{"material": "amorphous Si₇₀P₁₆Ge₁₄ oxide", "family": "silicate glasses and oxynitrides", "design": {"base": "Si", "second": "Ge", "second_percent": 14, "third": "P", "third_percent": 16, "fourth": null, "fourth_percent": 0, "nitrogen": 0}, "nominal_atomic_percent": {"Ge": 4.55, "O": 67.53, "P": 5.19, "Si": 22.73}, "method": "One cell of this glass, which learned potentials quenched from the melt and DFT then relaxed. One cell's values scatter about the glass's. Springs kept the hot anions from pairing. So fast a quench leaves more disorder than a real glass has, and the composition may really crystallise or unmix. VASP then calculated the cells in r²SCAN+rVV10 at one k-point, without spin. A cell counts as relaxed if no force is over 0.15 eV/Å. A learned potential proposes how the ions follow a strain or a field, and directions in which it slides are pinned. That can leave one cell's modulus a fifth too high. The moduli are Voigt's averages, an upper bound. Neighbours are counted within 1.32 times the cation's usual distance to its three nearest anions, and their means are over the cations. The mean bond length averages each kind of bond's median. The formation energy is from the elements' crystals and molecules, whose runs had their own cutoff and k-meshes, with no correction. The electrons' responses are plain r²SCAN's. The spectrum is of independent electrons on a finer mesh, with the empty bands raised by HSE06's shift. Tauc's line is fitted where α is 30,000 to 100,000 per cm, and no gap is given where it ends well below the cells' lowest transitions. The index is at 633 nm, from ε∞ in a finite field, with that spectrum's dispersion.", "check_against_measurements": {"summary": "Against measurements on dense films and bulk glasses of oxides and oxynitrides, this method's mean error, and its root-mean-square error in a change, were: density 1% low and 5% (45 cases); Young's modulus 18% low and 21% (29 cases); index 1% high and 3% (34 cases); dielectric constant κ 3% low and 37% (76 cases); Tauc gap 13% low and 23% (31 cases, and 1 with no value). Over amorphous materials of all sorts, they were 1% high and 2% for 50 bond lengths, and 1% high and 13% for 53 coordination numbers. No formation energy or thermal conductivity was compared.", "properties": {"density": {"bar": "met", "least_change_taken_as_resolved": "12%"}, "Young's modulus": {"bar": "missed, with an error in a change of 21% (23% among films), against a bar of 11% and 64% for predicting no change", "least_change_taken_as_resolved": "26%"}, "refractive index": {"bar": "missed, with an error in a change of 4.1% among films, against a bar of 3.5% and 19% for predicting no change", "least_change_taken_as_resolved": "7%"}, "dielectric constant κ": {"bar": "missed, with an error in a change of 37% (45% among films), against a bar of 15% and 90% for predicting no change", "least_change_taken_as_resolved": "57%"}, "Tauc gap": {"bar": "missed, with an error in a change of 23%, against a bar of 9% and 39% for predicting no change", "least_change_taken_as_resolved": "26%"}, "mean bond length": {"bar": "missed, with an error in a change of 2.7% among films, against a bar of 2% and 22% for predicting no change", "least_change_taken_as_resolved": "4%"}, "mean coordination number": {"bar": "missed, with an error in a change of 13% (15% among films), against a bar of 10% and 69% for predicting no change", "least_change_taken_as_resolved": "17%"}}}, "atoms_in_the_cell": {"Ge": 4, "O": 67, "P": 6, "Si": 22}, "density_g_per_cm3": 2.502, "youngs_modulus_gpa": 59.393, "mean_coordination": 4.031, "mean_bond_length_angstrom": 1.624, "formation_energy_ev_per_atom": -2.654, "bulk_modulus_gpa": 30.877, "shear_modulus_gpa": 25.179, "failures": [], "structure_from_the_learned_potential": {"cubic_cell_side_angstrom": 11.282, "positions_angstrom": {"Ge": [[4.642, 9.023, 1.341], [11.124, 7.719, 10.736], [1.075, 10.017, 4.444], [5.621, 0.777, 5.791]], "O": [[5.753, 10.181, 9.649], [6.955, 8.774, 5.392], [3.489, 6.398, 10.105], [0.178, 9.094, 5.573], [7.431, 4.046, 6.421], [9.421, 0.264, 3.55], [7.372, 6.778, 7.052], [9.539, 9.112, 2.819], [0.815, 0.256, 5.217], [1.507, 4.174, 8.087], [4.817, 2.319, 5.591], [4.291, 7.654, 2.323], [0.858, 3.309, 10.431], [4.634, 5.279, 1.157], [10.144, 10.945, 8.034], [5.129, 10.962, 4.543], [6.626, 6.562, 2.397], [5.307, 0.104, 7.37], [9.544, 4.162, 11.211], [8.022, 4.374, 1.988], [9.709, 1.161, 10.106], [1.66, 3.413, 1.514], [3.228, 8.374, 8.668], [10.487, 8.228, 7.699], [9.229, 7.665, 5.498], [9.347, 6.521, 2.775], [2.938, 9.789, 6.609], [0.211, 1.981, 8.441], [3.309, 10.827, 8.942], [5.116, 5.646, 6.214], [10.017, 10.985, 1.125], [6.63, 2.545, 8.308], [4.21, 10.512, 2.102], [3.096, 4.249, 5.599], [6.263, 9.161, 0.781], [7.564, 8.31, 9.954], [1.537, 7.948, 10.36], [5.39, 4.074, 10.01], [2.328, 1.939, 6.23], [0.965, 2.547, 3.942], [4.057, 3.165, 7.93], [3.147, 4.133, 10.889], [2.715, 9.632, 4.014], [1.172, 9.852, 8.436], [10.533, 6.38, 9.891], [5.83, 6.41, 10.577], [8.269, 6.601, 0.457], [4.871, 1.415, 9.725], [2.955, 0.939, 3.783], [2.661, 6.619, 4.867], [7.327, 6.216, 4.834], [0.894, 5.039, 3.558], [1.134, 5.566, 0.362], [10.498, 9.212, 10.049], [9.042, 2.061, 7.591], [7.254, 1.383, 5.905], [3.703, 8.765, 11.111], [8.127, 5.607, 9.43], [0.348, 10.337, 2.836], [0.228, 6.456, 5.838], [8.584, 1.93, 0.999], [4.637, 5.416, 3.702], [10.439, 3.403, 2.275], [10.996, 7.872, 1.117], [7.863, 10.874, 10.974], [0.431, 7.543, 3.519], [10.344, 4.112, 8.811]], "P": [[2.649, 9.76, 8.03], [0.506, 3.467, 8.867], [7.686, 7.548, 5.664], [10.081, 10.603, 2.662], [1.733, 4.236, 0.163], [3.016, 7.819, 10.124]], "Si": [[9.15, 3.42, 1.309], [1.773, 1.464, 4.788], [9.02, 0.601, 0.173], [3.884, 5.551, 5.111], [4.887, 0.025, 8.91], [3.771, 10.829, 3.649], [10.699, 7.818, 6.155], [7.372, 6.729, 10.372], [9.59, 5.079, 9.899], [10.396, 7.728, 2.575], [8.049, 5.998, 1.946], [7.595, 2.516, 7.024], [6.732, 5.475, 6.198], [4.571, 5.244, 10.812], [5.064, 6.211, 2.379], [6.898, 9.628, 10.639], [0.655, 3.626, 2.814], [10.039, 1.21, 8.525], [5.207, 2.842, 9.016], [1.102, 6.356, 4.452], [3.564, 2.948, 6.419], [10.844, 9.578, 8.514]]}}, "structure_relaxed_by_dft": {"cubic_cell_side_angstrom": 11.286, "positions_angstrom": {"Ge": [[4.641, 9.026, 1.341], [11.133, 7.715, 10.75], [1.084, 10.013, 4.454], [5.627, 0.777, 5.789]], "O": [[5.752, 10.185, 9.656], [6.957, 8.78, 5.39], [3.498, 6.41, 10.098], [0.187, 9.084, 5.582], [7.444, 4.055, 6.439], [9.437, 0.275, 3.551], [7.373, 6.792, 7.054], [9.547, 9.125, 2.829], [0.809, 0.251, 5.221], [1.506, 4.172, 8.081], [4.818, 2.317, 5.599], [4.282, 7.654, 2.32], [0.848, 3.34, 10.428], [4.625, 5.283, 1.155], [10.157, 10.947, 8.038], [5.134, 10.961, 4.542], [6.622, 6.561, 2.396], [5.32, 0.103, 7.371], [9.54, 4.152, 11.201], [8.025, 4.377, 1.981], [9.731, 1.149, 10.12], [1.655, 3.421, 1.499], [3.222, 8.383, 8.668], [10.494, 8.224, 7.712], [9.228, 7.678, 5.511], [9.342, 6.533, 2.78], [2.923, 9.784, 6.599], [0.216, 1.987, 8.454], [3.307, 10.83, 8.922], [5.124, 5.64, 6.217], [10.024, 10.985, 1.137], [6.624, 2.549, 8.309], [4.212, 10.519, 2.098], [3.101, 4.246, 5.598], [6.264, 9.151, 0.778], [7.569, 8.314, 9.954], [1.54, 7.94, 10.355], [5.383, 4.078, 10.011], [2.322, 1.937, 6.234], [0.97, 2.546, 3.933], [4.052, 3.164, 7.935], [3.136, 4.147, 10.882], [2.72, 9.623, 4.002], [1.175, 9.847, 8.437], [10.541, 6.373, 9.902], [5.833, 6.414, 10.581], [8.274, 6.604, 0.455], [4.871, 1.411, 9.727], [2.952, 0.928, 3.794], [2.657, 6.62, 4.881], [7.335, 6.228, 4.838], [0.905, 5.044, 3.548], [1.144, 5.584, 0.37], [10.508, 9.213, 10.063], [9.041, 2.059, 7.618], [7.26, 1.388, 5.911], [3.702, 8.767, 11.11], [8.128, 5.611, 9.425], [0.352, 10.345, 2.846], [0.218, 6.445, 5.838], [8.587, 1.927, 0.998], [4.631, 5.422, 3.708], [10.445, 3.416, 2.265], [11.008, 7.882, 1.126], [7.869, 10.875, 10.982], [0.427, 7.544, 3.528], [10.351, 4.118, 8.802]], "P": [[2.645, 9.759, 8.02], [0.504, 3.474, 8.863], [7.689, 7.56, 5.667], [10.094, 10.61, 2.672], [1.728, 4.25, 0.157], [3.015, 7.827, 10.123]], "Si": [[9.15, 3.421, 1.303], [1.766, 1.46, 4.791], [9.03, 0.594, 0.18], [3.884, 5.555, 5.12], [4.888, 0.02, 8.908], [3.775, 10.825, 3.649], [10.702, 7.815, 6.166], [7.376, 6.734, 10.373], [9.59, 5.078, 9.895], [10.397, 7.735, 2.582], [8.049, 6.004, 1.947], [7.601, 2.518, 7.034], [6.742, 5.481, 6.205], [4.566, 5.252, 10.812], [5.056, 6.213, 2.38], [6.9, 9.631, 10.644], [0.656, 3.629, 2.809], [10.05, 1.205, 8.536], [5.202, 2.842, 9.022], [1.1, 6.355, 4.456], [3.559, 2.944, 6.424], [10.851, 9.577, 8.526]]}}, "run_times": ["melt and quench on the learned potential PET-MAD-S 1.6 (with VASP's single points, to correct its pressure), 6 runs (98 to 102 atoms): 4,239 to 5,712 s each on 4 vCPUs (AMD EPYC).", "r²SCAN+rVV10 relaxation in VASP, 6 runs (98 to 102 atoms): 316 to 818 s each on 16 vCPUs (AMD EPYC, Intel Xeon).", "r²SCAN response to a field in VASP, 4 runs (98 to 102 atoms): 970 to 2,002 s each on 16 vCPUs (AMD EPYC).", "r²SCAN response to a field in VASP (again, by damped steps, as the Born charges had missed their sum rule), 4 runs (98 to 102 atoms): 1,234 to 1,799 s each on 16 vCPUs (AMD EPYC).", "r²SCAN+rVV10 force constants in VASP, 4 runs (98 to 102 atoms): 503 to 1,126 s each on 16 vCPUs (AMD EPYC, Intel Xeon).", "r²SCAN+rVV10 elastic constants in VASP, 6 runs (98 to 102 atoms): 847 to 2,669 s each on 16 vCPUs (AMD EPYC, Intel Xeon).", "HSE06 levels in VASP, 4 runs (98 to 102 atoms): 104 to 223 s each on 16 vCPUs (AMD EPYC, Intel Xeon).", "r²SCAN optical spectrum in VASP, 4 runs (98 to 102 atoms): 386 to 437 s each on 16 vCPUs (AMD EPYC)."]}